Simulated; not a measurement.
{"formula": "Au6Zn2Al", "space_group": "C2/m", "property": "Mössbauer parameters", "of": {"nucleus": "197Au"}, "method": {"name": "r²SCAN", "program": "dft", "known_error": "Those of linear gold(I) were 11 to 38% too small, and those of square-planar gold(III) up to 1.9 mm/s off, most of all where the measured one is near zero."}, "notes": ["Spin–orbit coupling is left out, which can move the gradients at and beside Au. In our tests it moved some heavy elements' by next to nothing, and Bi's in Bi₂Se₃ by over half."], "caution": "The crystal's structure or ground state is in some doubt; see the notes after the results.", "values": {"sites": {"Au1": {"isomer_shift_mm_per_s": null, "quadrupole_splitting_mm_per_s": -0.7, "Vzz_1e21_V_per_m2": -6.5, "asymmetry": 0.31, "Vzz_axis": "along b"}, "Au2": {"isomer_shift_mm_per_s": null, "quadrupole_splitting_mm_per_s": 0.82, "Vzz_1e21_V_per_m2": 7.71, "asymmetry": 0.1, "Vzz_axis": "at 55° to its shortest bond (to Zn)"}, "Au3": {"isomer_shift_mm_per_s": null, "quadrupole_splitting_mm_per_s": 1.87, "Vzz_1e21_V_per_m2": 17.1, "asymmetry": 0.44, "Vzz_axis": "at 50° to its shortest bond (to Al)"}}}, "structure": {"cell": {"a": 9.426, "b": 4.155, "c": 9.488, "beta": 127.25}, "sites": [["Au", "4i", 0.1878, 0, 0.876], ["Au", "4i", 0.324, 0, 0.3408], ["Au", "4i", 0.4361, 0, 0.7844], ["Zn", "4i", 0.1127, 0, 0.4502], ["Al", "2a", 0, 0, 0]], "relaxed_in": "r²SCAN", "starting_structure": "a calculated one from the Alexandria database"}, "ground_state": {"method": "r²SCAN", "program": "dft", "energy_above_hull_meV_per_atom": 22, "magnetic_order": "none"}, "notes_on_the_results": {"notes": ["The parameters are for atoms at rest. Velocities are for the γ ray of 77.3 keV. The splitting has the sign of eQVzz, for the ground level's tabulated quadrupole moment Q of +547 mb (Stone, IAEA, INDC(NDS)-0833, 2021). A site's number counts its element's sites in the structure's order.", "At Au1 the isomer shift comes out as +0.65 mm/s.", "At Au2 the isomer shift comes out as +1.18 mm/s.", "At Au3 the isomer shift comes out as +1.09 mm/s.", "By Löwdin's projections in the DFT code, Au1's d orbitals hold 9.72 electrons, and dxy + dx²−y² − (dxz + dyz)/2 − dz² is −0.02, with z along the axis of Vzz; Au2's d orbitals hold 9.74 electrons, and dxy + dx²−y² − (dxz + dyz)/2 − dz² is −0.01, with z along the axis of Vzz; Au3's d orbitals hold 9.73 electrons, and dxy + dx²−y² − (dxz + dyz)/2 − dz² is −0.02, with z along the axis of Vzz. These counts move charge from anions to cations, so they compare only between sites with like neighbours, and to about 0.03 electron. A positive imbalance makes Vzz more positive, but uneven p orbitals, which aren't counted, often outweigh it.", "The isomer shift is against a source in Pt, from the density at the nucleus by a straight line that is fitted to the measured shifts of 12 sites. It misses those by nearly a fifth of their range, so the shift isn't given as a value.", "The remaining notes are on the crystal's structure and ground state.", "The crystal's relaxation moved far from the starting structure."]}, "run_times": {"this_property": ["r²SCAN single point with electric field gradients (9 atoms, 2,880 k-points): 66 s on 16 vCPUs (Intel Xeon).", "r²SCAN single point with electric field gradients on a coarser k-mesh as a check (9 atoms, 1,344 k-points): 75 s on 4 vCPUs (Intel Xeon).", "r²SCAN single point (9 atoms, 576 k-points): 17 s on 16 vCPUs (AMD EPYC).", "Together these used 27 vCPU-minutes."]}}